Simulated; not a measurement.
{"material": "amorphous Ta₀.₆Zn₀.₄O₁.₆₃N₀.₁₈ on Ge", "family": "amorphous insulators on silicon, germanium and other cubic channels", "design": {"channel": "Ge", "host": "Ta", "guest": "Zn", "share": 0.4, "nitrogen": 0.1}, "what": "one periodic stack of amorphous Ta₀.₆Zn₀.₄O₁.₆₃N₀.₁₈ and Ge(001), with two interfaces", "formula": "Ta28Zn19Ge88N10O90", "method": "A stack is periodic, with two abrupt interfaces on Ge(001), and has no native oxide, interlayer, hydrogen or fixed charge. The insulator has just enough extra anions to take the electrons of the faces' cut bonds. The insulator was melted and quenched between the faces by the learned potential PET-MAD, with every mass set to 25 u, under restraints that keep the channel whole, its back bonds free of anions, the anions apart and the film unpolarised. Then r²SCAN relaxed it for up to about eight steps at one k-point, with the channel's inner planes held, and lined up the two sides by the potentials at their atoms. The insulator's edges are medians over 6 cells of the glass alone, which PET-MAD quenched and r²SCAN relaxed. They are from PBE0 with 1/ε∞ of exact exchange, in one snapshot of PET-MAD's zero-point and 300 K vibrations. The channel's edges are HSE06's at r²SCAN's lattice, with the valence edge raised as spin–orbit coupling raises r²SCAN's. The code is our DFT code, but for the channel's lattice and spin–orbit shift and the glass's ε∞, which are VASP's.", "check_against_measurements": {"summary": "This method failed its check, against internal photoemission from one group on 12 channels and photoemission from seven groups on silicon. Between channels, a change in the insulator's conduction edge over the channel's valence edge was 0.68 eV off (root mean square), where 0.5 was allowed and predicting no change gives 0.70. A change of insulator was 0.69 eV off for electrons, against 0.64, and 0.87 for holes, against 0.92. Without silica, both were about twice as far off as predicting no change. Against internal photoemission, the conduction edges of insulators other than silica lay 0.5 eV too low on silicon, on average, and 0.5 eV too high on germanium. Barriers for holes were 0.7 eV too high on average, and Al₂O₃'s and HfO₂'s on silicon 0.9 to 2.3 eV too high. Nine of the alloy channels weren't compared, SiGe among them. The channel's gap, which the barrier for electrons subtracts, is unchecked, as are the density, the permittivity and the bonds.", "properties": {}}, "caveats": ["The potential feels no long-range field, and it sets where the ions near the interface end up, and so the interface's dipole. Melting eight pairs again in r²SCAN moved their mean barriers by up to 0.7 eV, and the standard errors leave that out.", "A stack has a gap if r²SCAN gives it over 0.3 eV at its one k-point. The others are averaged in, and the mean is unsound if they are the majority.", "By our own rule, a cell is partly crystallised if its cations' strongest Bragg peak is over half a perfect crystal's. Glassy ones have 0.15 to 0.4 of it, and some lie between.", "The hybrid's gaps of these glasses can miss those of real films by about 2 eV either way. Silica's is 9.9 eV against a measured 8.9 (Afanas'ev and Stesmans, 2000)."], "this_stack": {"electron_barrier_ev": 1.995, "hole_barrier_ev": 2.411, "r2scan_gap_at_one_k_point_ev": 0.831}, "mean_of_all_stacks": {"electron_barrier_ev": 1.821, "hole_barrier_ev": 2.585, "percent_with_a_gap": 90.0}, "partly_crystallised": false, "strongest_bragg_peak_of_the_cations": 0.3, "mean_atom_of_the_channel_faces": {"bonds_to_insulator_anions": 2.0, "bonds_to_insulator_cations": 0.0, "bonds_along_the_face": 0.0, "share_with_under_four_bonds": 0.0}, "largest_force_left_ev_angstrom": 0.123, "quench_ps": 15.0, "structure_from_learned_potential": {"lattice_angstrom": [[11.361, 0.0, 0.0], [0.0, 11.361, 0.0], [0.0, 0.0, 32.468]], "sites_fractional": [["Ge", 0.9885, 0.9862, 0.4412], ["Ge", 0.2703, 0.2901, 0.4387], ["Ge", 0.9806, 0.4853, 0.4336], ["Ge", 0.2702, 0.7942, 0.4449], ["Ge", 0.4769, 0.0158, 0.4434], ["Ge", 0.7623, 0.2929, 0.4392], ["Ge", 0.4875, 0.4813, 0.4378], ["Ge", 0.7738, 0.7845, 0.435], ["Ge", 0.1277, 0.3824, 0.3914], ["Ge", 0.3659, 0.136, 0.395], ["Ge", 0.1274, 0.8806, 0.3958], ["Ge", 0.3746, 0.6368, 0.4008], ["Ge", 0.6279, 0.3876, 0.3908], ["Ge", 0.875, 0.1362, 0.3998], ["Ge", 0.6196, 0.8946, 0.3981], ["Ge", 0.8785, 0.6369, 0.3931], ["Ge", 0.0022, 0.2493, 0.3515], ["Ge", 0.2502, 0.004, 0.3509], ["Ge", 0.0072, 0.7544, 0.3503], ["Ge", 0.2553, 0.5114, 0.3514], ["Ge", 0.5018, 0.2522, 0.3509], ["Ge", 0.7527, 0.0086, 0.3529], ["Ge", 0.5027, 0.755, 0.3538], ["Ge", 0.7553, 0.5092, 0.3492], ["Ge", 0.125, 0.125, 0.3062], ["Ge", 0.375, 0.375, 0.3062], ["Ge", 0.125, 0.625, 0.3062], ["Ge", 0.375, 0.875, 0.3062], ["Ge", 0.625, 0.125, 0.3062], ["Ge", 0.875, 0.375, 0.3062], ["Ge", 0.625, 0.625, 0.3062], ["Ge", 0.875, 0.875, 0.3062], ["Ge", 0.0, 0.0, 0.2624], ["Ge", 0.25, 0.25, 0.2624], ["Ge", 0.0, 0.5, 0.2624], ["Ge", 0.25, 0.75, 0.2624], ["Ge", 0.5, 0.0, 0.2624], ["Ge", 0.75, 0.25, 0.2624], ["Ge", 0.5, 0.5, 0.2624], ["Ge", 0.75, 0.75, 0.2624], ["Ge", 0.125, 0.375, 0.2187], ["Ge", 0.375, 0.125, 0.2187], ["Ge", 0.125, 0.875, 0.2187], ["Ge", 0.375, 0.625, 0.2187], ["Ge", 0.625, 0.375, 0.2187], ["Ge", 0.875, 0.125, 0.2187], ["Ge", 0.625, 0.875, 0.2187], ["Ge", 0.875, 0.625, 0.2187], ["Ge", 0.0, 0.25, 0.175], ["Ge", 0.25, 0.0, 0.175], ["Ge", 0.0, 0.75, 0.175], ["Ge", 0.25, 0.5, 0.175], ["Ge", 0.5, 0.25, 0.175], ["Ge", 0.75, 0.0, 0.175], ["Ge", 0.5, 0.75, 0.175], ["Ge", 0.75, 0.5, 0.175], ["Ge", 0.125, 0.125, 0.1312], ["Ge", 0.375, 0.375, 0.1312], ["Ge", 0.125, 0.625, 0.1312], ["Ge", 0.375, 0.875, 0.1312], ["Ge", 0.625, 0.125, 0.1312], ["Ge", 0.875, 0.375, 0.1312], ["Ge", 0.625, 0.625, 0.1312], ["Ge", 0.875, 0.875, 0.1312], ["Ge", 0.0037, 0.9967, 0.086], ["Ge", 0.2495, 0.2501, 0.0865], ["Ge", 0.9997, 0.5003, 0.0894], ["Ge", 0.2466, 0.7538, 0.085], ["Ge", 0.4992, 0.9999, 0.0873], ["Ge", 0.747, 0.2518, 0.0901], ["Ge", 0.4946, 0.5048, 0.0873], ["Ge", 0.7498, 0.7524, 0.0874], ["Ge", 0.123, 0.3789, 0.0454], ["Ge", 0.3737, 0.1244, 0.0434], ["Ge", 0.1211, 0.8747, 0.0371], ["Ge", 0.3728, 0.6273, 0.0415], ["Ge", 0.6184, 0.3733, 0.0482], ["Ge", 0.8699, 0.1241, 0.0488], ["Ge", 0.629, 0.8785, 0.0438], ["Ge", 0.8763, 0.6253, 0.0471], ["Ge", 0.9689, 0.2721, 0.0079], ["Ge", 0.2704, 0.9891, 0.9965], ["Ge", 0.0091, 0.7187, 0.9975], ["Ge", 0.2281, 0.5154, 0.0008], ["Ge", 0.5267, 0.2261, 0.0038], ["Ge", 0.736, 0.0248, 0.0024], ["Ge", 0.4889, 0.7716, 0.0001], ["Ge", 0.751, 0.4932, 0.0089], ["O", 0.9279, 0.6223, 0.7117], ["O", 0.9455, 0.7982, 0.7785], ["O", 0.0637, 0.3438, 0.6597], ["O", 0.6807, 0.5596, 0.9683], ["O", 0.1855, 0.2904, 0.4864], ["O", 0.5144, 0.0193, 0.9195], ["O", 0.8277, 0.8257, 0.885], ["O", 0.0128, 0.6618, 0.8618], ["O", 0.6981, 0.518, 0.6386], ["O", 0.4781, 0.7365, 0.5151], ["O", 0.927, 0.2708, 0.876], ["Zn", 0.6699, 0.1033, 0.5076], ["Zn", 0.6905, 0.92, 0.5762], ["O", 0.8932, 0.246, 0.7955], ["N", 0.3707, 0.7104, 0.6693], ["Zn", 0.9082, 0.963, 0.5261], ["O", 0.5218, 0.815, 0.8648], ["Ta", 0.5095, 0.382, 0.8366], ["O", 0.7119, 0.3224, 0.921], ["Zn", 0.2546, 0.0391, 0.6104], ["N", 0.6419, 0.1361, 0.9802], ["O", 0.6363, 0.5896, 0.7125], ["O", 0.1607, 0.5564, 0.6774], ["Zn", 0.4023, 0.4057, 0.9317], ["O", 0.7176, 0.2593, 0.664], ["Zn", 0.1596, 0.7093, 0.833], ["O", 0.7413, 0.0913, 0.9012], ["Ta", 0.974, 0.7906, 0.6163], ["Zn", 0.4189, 0.9916, 0.5315], ["O", 0.3063, 0.2913, 0.674], ["O", 0.8691, 0.0826, 0.6594], ["O", 0.5268, 0.3659, 0.6883], ["Ta", 0.8915, 0.6616, 0.8972], ["Ta", 0.6128, 0.6512, 0.5166], ["O", 0.266, 0.44, 0.957], ["O", 0.6817, 0.2573, 0.4837], ["O", 0.6465, 0.0142, 0.6604], ["O", 0.0457, 0.0717, 0.788], ["O", 0.4834, 0.2675, 0.9523], ["O", 0.3501, 0.9793, 0.8631], ["Zn", 0.0915, 0.2907, 0.5978], ["Ta", 0.2638, 0.6252, 0.6376], ["O", 0.7863, 0.0128, 0.7341], ["O", 0.9999, 0.1922, 0.7083], ["O", 0.338, 0.4572, 0.7478], ["O", 0.0277, 0.9546, 0.9201], ["O", 0.4779, 0.1958, 0.6246], ["O", 0.3681, 0.9106, 0.4612], ["N", 0.338, 0.7424, 0.8184], ["O", 0.873, 0.8872, 0.4604], ["O", 0.0033, 0.8777, 0.5675], ["Ta", 0.8361, 0.7033, 0.755], ["N", 0.5049, 0.0869, 0.4938], ["O", 0.9238, 0.2524, 0.6036], ["O", 0.1269, 0.6241, 0.9842], ["Ta", 0.8742, 0.3388, 0.9246], ["Ta", 0.1842, 0.401, 0.7803], ["O", 0.7618, 0.7983, 0.7101], ["N", 0.2441, 0.2484, 0.751], ["Zn", 0.1501, 0.908, 0.5267], ["Ta", 0.1627, 0.1979, 0.6879], ["O", 0.966, 0.8701, 0.6675], ["O", 0.3365, 0.7234, 0.5889], ["Ta", 0.8022, 0.3926, 0.7897], ["O", 0.7244, 0.7052, 0.4773], ["Ta", 0.1553, 0.4378, 0.5136], ["Zn", 0.6493, 0.5106, 0.914], ["O", 0.6999, 0.7571, 0.7874], ["O", 0.1224, 0.7191, 0.6213], ["Zn", 0.6642, 0.9095, 0.7595], ["Ta", 0.3742, 0.5927, 0.7939], ["Ta", 0.3892, 0.3289, 0.6006], ["O", 0.1418, 0.113, 0.8681], ["O", 0.4752, 0.3337, 0.5542], ["O", 0.7897, 0.8586, 0.6219], ["O", 0.7057, 0.7564, 0.5559], ["O", 0.1276, 0.8736, 0.8484], ["Ta", 0.8655, 0.9704, 0.9056], ["Ta", 0.4076, 0.8997, 0.8175], ["Zn", 0.527, 0.1257, 0.7758], ["Ta", 0.4455, 0.868, 0.9127], ["O", 0.2571, 0.2608, 0.5817], ["O", 0.5567, 0.9796, 0.8012], ["Ta", 0.6794, 0.4388, 0.6909], ["Zn", 0.3867, 0.99, 0.7081], ["N", 0.7238, 0.3639, 0.743], ["Zn", 0.2027, 0.0835, 0.7667], ["Ta", 0.8063, 0.9373, 0.676], ["O", 0.3942, 0.8942, 0.9838], ["Ta", 0.0166, 0.1816, 0.8365], ["O", 0.5229, 0.7526, 0.9467], ["O", 0.2837, 0.525, 0.5268], ["O", 0.2837, 0.8302, 0.9134], ["O", 0.1951, 0.5685, 0.7977], ["Zn", 0.498, 0.2735, 0.4982], ["O", 0.8633, 0.4133, 0.6796], ["Ta", 0.3916, 0.3071, 0.727], ["Zn", 0.9048, 0.1205, 0.751], ["O", 0.33, 0.9778, 0.7745], ["Zn", 0.6343, 0.689, 0.8367], ["O", 0.6829, 0.3841, 0.8295], ["O", 0.2768, 0.9641, 0.5598], ["O", 0.2196, 0.0517, 0.7059], ["O", 0.8176, 0.958, 0.9627], ["Ta", 0.442, 0.8281, 0.6164], ["O", 0.1413, 0.1346, 0.6348], ["O", 0.3407, 0.4857, 0.6182], ["O", 0.2092, 0.7713, 0.4951], ["O", 0.91, 0.4954, 0.9161], ["O", 0.5217, 0.8696, 0.7206], ["N", 0.4837, 0.1418, 0.7167], ["O", 0.6245, 0.5623, 0.567], ["O", 0.8758, 0.3899, 0.4572], ["O", 0.064, 0.5318, 0.4772], ["Zn", 0.9947, 0.9179, 0.8143], ["Ta", 0.5997, 0.1647, 0.9167], ["Zn", 0.3215, 0.6862, 0.5297], ["O", 0.5676, 0.5212, 0.4827], ["O", 0.5254, 0.2351, 0.8691], ["O", 0.978, 0.2319, 0.9549], ["O", 0.9173, 0.0369, 0.8524], ["N", 0.5802, 0.7438, 0.6388], ["O", 0.8793, 0.6554, 0.6106], ["O", 0.1161, 0.3132, 0.8236], ["O", 0.5197, 0.923, 0.5774], ["O", 0.9363, 0.7236, 0.9496], ["Ta", 0.7051, 0.6591, 0.607], ["O", 0.5036, 0.4595, 0.8913], ["Ta", 0.1801, 0.9665, 0.8949], ["O", 0.4898, 0.2897, 0.7828], ["O", 0.7695, 0.0302, 0.5433], ["Ta", 0.5794, 0.1607, 0.6679], ["O", 0.5279, 0.5574, 0.8175], ["O", 0.859, 0.3835, 0.9894], ["Ta", 0.5219, 0.7166, 0.6998], ["O", 0.7367, 0.6154, 0.8776], ["O", 0.4359, 0.6591, 0.7461], ["O", 0.2366, 0.0402, 0.9472], ["O", 0.0437, 0.007, 0.4924], ["Ta", 0.0164, 0.4875, 0.6963], ["O", 0.0738, 0.4201, 0.5607], ["N", 0.0496, 0.4235, 0.7474], ["O", 0.3703, 0.9516, 0.6468], ["N", 0.4036, 0.3587, 0.4574], ["O", 0.84, 0.5571, 0.7868], ["Ta", 0.8978, 0.2491, 0.6577], ["O", 0.3495, 0.4283, 0.8255]]}, "structure_after_r2scan": {"lattice_angstrom": [[11.361, 0.0, 0.0], [0.0, 11.361, 0.0], [0.0, 0.0, 32.468]], "sites_fractional": [["Ge", 0.9855, 0.9771, 0.4387], ["Ge", 0.2659, 0.2825, 0.435], ["Ge", 0.9736, 0.4794, 0.4329], ["Ge", 0.2659, 0.7839, 0.4409], ["Ge", 0.4728, 0.0048, 0.4401], ["Ge", 0.7568, 0.2804, 0.4357], ["Ge", 0.4845, 0.4701, 0.4351], ["Ge", 0.7673, 0.7761, 0.4317], ["Ge", 0.1238, 0.382, 0.3906], ["Ge", 0.363, 0.129, 0.3936], ["Ge", 0.1245, 0.8748, 0.3935], ["Ge", 0.3743, 0.6297, 0.4001], ["Ge", 0.6246, 0.3811, 0.3886], ["Ge", 0.8744, 0.1292, 0.3985], ["Ge", 0.6165, 0.8891, 0.3959], ["Ge", 0.8753, 0.6309, 0.3919], ["Ge", 0.0001, 0.2471, 0.3506], ["Ge", 0.2477, 0.0, 0.3492], ["Ge", 0.0033, 0.7496, 0.3489], ["Ge", 0.2532, 0.509, 0.3505], ["Ge", 0.4978, 0.2478, 0.3495], ["Ge", 0.7512, 0.0046, 0.3515], ["Ge", 0.4999, 0.7508, 0.3524], ["Ge", 0.7525, 0.5043, 0.348], ["Ge", 0.125, 0.125, 0.3062], ["Ge", 0.375, 0.375, 0.3062], ["Ge", 0.125, 0.625, 0.3062], ["Ge", 0.375, 0.875, 0.3062], ["Ge", 0.625, 0.125, 0.3062], ["Ge", 0.875, 0.375, 0.3062], ["Ge", 0.625, 0.625, 0.3062], ["Ge", 0.875, 0.875, 0.3062], ["Ge", 0.0, 0.0, 0.2624], ["Ge", 0.25, 0.25, 0.2624], ["Ge", 0.0, 0.5, 0.2624], ["Ge", 0.25, 0.75, 0.2624], ["Ge", 0.5, 0.0, 0.2624], ["Ge", 0.75, 0.25, 0.2624], ["Ge", 0.5, 0.5, 0.2624], ["Ge", 0.75, 0.75, 0.2624], ["Ge", 0.125, 0.375, 0.2187], ["Ge", 0.375, 0.125, 0.2187], ["Ge", 0.125, 0.875, 0.2187], ["Ge", 0.375, 0.625, 0.2187], ["Ge", 0.625, 0.375, 0.2187], ["Ge", 0.875, 0.125, 0.2187], ["Ge", 0.625, 0.875, 0.2187], ["Ge", 0.875, 0.625, 0.2187], ["Ge", 0.0, 0.25, 0.175], ["Ge", 0.25, 0.0, 0.175], ["Ge", 0.0, 0.75, 0.175], ["Ge", 0.25, 0.5, 0.175], ["Ge", 0.5, 0.25, 0.175], ["Ge", 0.75, 0.0, 0.175], ["Ge", 0.5, 0.75, 0.175], ["Ge", 0.75, 0.5, 0.175], ["Ge", 0.125, 0.125, 0.1312], ["Ge", 0.375, 0.375, 0.1312], ["Ge", 0.125, 0.625, 0.1312], ["Ge", 0.375, 0.875, 0.1312], ["Ge", 0.625, 0.125, 0.1312], ["Ge", 0.875, 0.375, 0.1312], ["Ge", 0.625, 0.625, 0.1312], ["Ge", 0.875, 0.875, 0.1312], ["Ge", 0.0063, 0.9939, 0.0861], ["Ge", 0.252, 0.2475, 0.0865], ["Ge", 0.0019, 0.4975, 0.0889], ["Ge", 0.2481, 0.7514, 0.0848], ["Ge", 0.5005, 0.9977, 0.0869], ["Ge", 0.7485, 0.25, 0.0895], ["Ge", 0.4985, 0.5005, 0.0871], ["Ge", 0.7527, 0.7489, 0.0875], ["Ge", 0.1261, 0.3751, 0.0443], ["Ge", 0.3762, 0.1221, 0.0416], ["Ge", 0.1226, 0.8705, 0.0356], ["Ge", 0.375, 0.6229, 0.0415], ["Ge", 0.6214, 0.3702, 0.0456], ["Ge", 0.8721, 0.1201, 0.0483], ["Ge", 0.6318, 0.8747, 0.0434], ["Ge", 0.8781, 0.6208, 0.0456], ["Ge", 0.9734, 0.2651, 0.0074], ["Ge", 0.2748, 0.9823, 0.9953], ["Ge", 0.0147, 0.7094, 0.9962], ["Ge", 0.2336, 0.5102, 0.9999], ["Ge", 0.5323, 0.2188, 0.0018], ["Ge", 0.7416, 0.017, 0.0019], ["Ge", 0.4903, 0.7674, 0.0008], ["Ge", 0.7582, 0.4861, 0.006], ["O", 0.9299, 0.5972, 0.7098], ["O", 0.9535, 0.7798, 0.7765], ["O", 0.0672, 0.3162, 0.6582], ["O", 0.6979, 0.55, 0.9631], ["O", 0.1813, 0.2799, 0.4829], ["O", 0.5205, 0.0037, 0.9172], ["O", 0.8279, 0.8083, 0.8849], ["O", 0.0142, 0.6474, 0.8602], ["O", 0.6961, 0.4906, 0.6334], ["O", 0.4754, 0.7188, 0.5086], ["O", 0.9334, 0.2498, 0.8751], ["Zn", 0.6663, 0.0858, 0.5054], ["Zn", 0.6874, 0.8972, 0.5745], ["O", 0.8955, 0.2223, 0.7933], ["N", 0.3646, 0.6853, 0.6642], ["Zn", 0.9019, 0.9359, 0.5219], ["O", 0.5245, 0.7929, 0.8637], ["Ta", 0.5158, 0.359, 0.8341], ["O", 0.719, 0.3078, 0.9183], ["Zn", 0.2597, 0.0283, 0.6051], ["N", 0.646, 0.126, 0.9785], ["O", 0.6261, 0.5615, 0.7057], ["O", 0.1595, 0.5306, 0.6731], ["Zn", 0.4066, 0.3932, 0.9291], ["O", 0.7244, 0.2332, 0.6626], ["Zn", 0.1658, 0.6857, 0.8326], ["O", 0.7476, 0.0757, 0.9007], ["Ta", 0.9708, 0.7635, 0.6114], ["Zn", 0.4153, 0.9707, 0.527], ["O", 0.3101, 0.2595, 0.6719], ["O", 0.8729, 0.0563, 0.6545], ["O", 0.5331, 0.3307, 0.6849], ["Ta", 0.8942, 0.6439, 0.8961], ["Ta", 0.6099, 0.6346, 0.5127], ["O", 0.2759, 0.4349, 0.9565], ["O", 0.6782, 0.238, 0.4797], ["O", 0.6504, 0.9915, 0.6571], ["O", 0.0475, 0.0494, 0.7864], ["O", 0.4892, 0.2557, 0.9498], ["O", 0.3549, 0.9597, 0.8611], ["Zn", 0.0983, 0.2635, 0.5965], ["Ta", 0.2598, 0.5977, 0.6321], ["O", 0.7862, 0.9912, 0.73], ["O", 0.001, 0.1643, 0.7058], ["O", 0.3405, 0.4298, 0.745], ["O", 0.0329, 0.9359, 0.9186], ["O", 0.4896, 0.1712, 0.6205], ["O", 0.3632, 0.8996, 0.457], ["N", 0.34, 0.7183, 0.817], ["O", 0.8685, 0.8776, 0.4563], ["O", 0.9987, 0.8487, 0.5619], ["Ta", 0.8453, 0.682, 0.754], ["N", 0.5015, 0.0713, 0.4907], ["O", 0.9289, 0.2296, 0.6003], ["O", 0.1328, 0.6173, 0.9818], ["Ta", 0.8816, 0.3224, 0.9234], ["Ta", 0.1867, 0.3756, 0.7776], ["O", 0.7707, 0.7745, 0.7082], ["N", 0.2463, 0.2213, 0.7487], ["Zn", 0.144, 0.8886, 0.5243], ["Ta", 0.1648, 0.1684, 0.6863], ["O", 0.9672, 0.8445, 0.6624], ["O", 0.3338, 0.6969, 0.584], ["Ta", 0.8118, 0.3738, 0.7875], ["O", 0.7203, 0.6931, 0.4734], ["Ta", 0.15, 0.4234, 0.5113], ["Zn", 0.656, 0.4874, 0.9113], ["O", 0.705, 0.7304, 0.7844], ["O", 0.1181, 0.6888, 0.6152], ["Zn", 0.6657, 0.8803, 0.7546], ["Ta", 0.3759, 0.5693, 0.7917], ["Ta", 0.3926, 0.2996, 0.5984], ["O", 0.1473, 0.0913, 0.8647], ["O", 0.469, 0.3113, 0.5504], ["O", 0.7883, 0.8318, 0.6187], ["O", 0.7065, 0.7338, 0.5524], ["O", 0.1345, 0.8527, 0.8475], ["Ta", 0.8702, 0.9519, 0.9055], ["Ta", 0.4111, 0.8756, 0.8162], ["Zn", 0.5285, 0.0977, 0.7731], ["Ta", 0.4519, 0.8514, 0.9117], ["O", 0.2652, 0.2165, 0.5815], ["O", 0.5593, 0.9489, 0.797], ["Ta", 0.6834, 0.4123, 0.6859], ["Zn", 0.3882, 0.962, 0.7043], ["N", 0.7344, 0.3553, 0.7398], ["Zn", 0.2054, 0.0548, 0.7649], ["Ta", 0.81, 0.9131, 0.6729], ["O", 0.3975, 0.8873, 0.9825], ["Ta", 0.0186, 0.1598, 0.8347], ["O", 0.5278, 0.7414, 0.9479], ["O", 0.2824, 0.5102, 0.516], ["O", 0.2899, 0.8141, 0.9126], ["O", 0.1983, 0.5419, 0.7956], ["Zn", 0.495, 0.2555, 0.4935], ["O", 0.8665, 0.3901, 0.6741], ["Ta", 0.3944, 0.279, 0.7254], ["Zn", 0.9061, 0.0951, 0.7494], ["O", 0.332, 0.9499, 0.773], ["Zn", 0.6374, 0.6664, 0.8345], ["O", 0.687, 0.3642, 0.8253], ["O", 0.2746, 0.9416, 0.5559], ["O", 0.2206, 0.022, 0.7037], ["O", 0.8242, 0.9464, 0.9629], ["Ta", 0.4375, 0.8042, 0.6121], ["O", 0.1374, 0.1071, 0.6334], ["O", 0.3372, 0.4557, 0.6142], ["O", 0.205, 0.7558, 0.4904], ["O", 0.92, 0.4771, 0.9132], ["O", 0.5237, 0.8418, 0.7157], ["N", 0.4845, 0.1129, 0.7143], ["O", 0.6163, 0.5445, 0.5631], ["O", 0.8688, 0.379, 0.4528], ["O", 0.0453, 0.5177, 0.4798], ["Zn", 0.9998, 0.8961, 0.8144], ["Ta", 0.6062, 0.1487, 0.9159], ["Zn", 0.3189, 0.6707, 0.5247], ["O", 0.571, 0.5017, 0.4792], ["O", 0.5321, 0.2159, 0.8672], ["O", 0.9849, 0.219, 0.9551], ["O", 0.9201, 0.0162, 0.8516], ["N", 0.5761, 0.7207, 0.6345], ["O", 0.8761, 0.6283, 0.6064], ["O", 0.1174, 0.2915, 0.8212], ["O", 0.5161, 0.8956, 0.5724], ["O", 0.9393, 0.7068, 0.9485], ["Ta", 0.7015, 0.6361, 0.6033], ["O", 0.5093, 0.4414, 0.888], ["Ta", 0.1859, 0.948, 0.8934], ["O", 0.4938, 0.263, 0.7803], ["O", 0.7642, 0.0048, 0.5394], ["Ta", 0.5834, 0.1377, 0.6661], ["O", 0.5309, 0.5356, 0.8137], ["O", 0.8637, 0.3728, 0.9876], ["Ta", 0.514, 0.6885, 0.6956], ["O", 0.7427, 0.5947, 0.8746], ["O", 0.4286, 0.637, 0.7428], ["O", 0.2407, 0.0264, 0.945], ["O", 0.0393, 0.9915, 0.49], ["Ta", 0.0173, 0.463, 0.6932], ["O", 0.0947, 0.4011, 0.5629], ["N", 0.0518, 0.3984, 0.7446], ["O", 0.3705, 0.93, 0.642], ["N", 0.4052, 0.3414, 0.4515], ["O", 0.8528, 0.5371, 0.7866], ["Ta", 0.9037, 0.2227, 0.6545], ["O", 0.3556, 0.4038, 0.8227]]}, "definitions": "The barrier for holes is the channel's valence edge less the insulator's, and that for electrons is the insulator's conduction edge less the channel's. By our own rule, the glass's valence edge passes over one filled level for every 20 anions, which in oxides usually puts it 0.2 to 0.7 eV under the highest, and with nitrogen can put it further. Its conduction edge passes over up to as many empty levels that are spread over fewer than ten atoms.", "run_times": ["r²SCAN and HSE06 on the channel's crystal in our DFT code (8 atoms): 44 s on 16 vCPUs (Intel Xeon).", "melt, quench and vibrations of the glass with PET-MAD, 6 runs (107 atoms): 2,557 to 2,796 s each on 4 vCPUs (AMD EPYC).", "r²SCAN relaxation of the glass in our DFT code, 6 runs (107 atoms): 301 to 805 s each on 16 vCPUs (AMD EPYC, Intel Xeon).", "levels of the glass in our DFT code, once with HSE06 and twice with dielectric-dependent PBE0, 6 runs (107 atoms): 282 to 691 s each on 16 vCPUs (AMD EPYC, Intel Xeon).", "melt and quench of the insulator on the channel with PET-MAD, 10 runs (235 atoms): 1,018 to 1,513 s each on 16 vCPUs (AMD EPYC).", "r²SCAN relaxation of the stack in our DFT code, 10 runs (235 atoms): 242 to 558 s each on 16 vCPUs (AMD EPYC, Intel Xeon)."]}